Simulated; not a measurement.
{"formula": "La3NiPt2Sn3", "space_group": "P-62m", "property": "orbital make-up of the electronic states", "method": {"name": "r²SCAN, with Löwdin's projections of the states", "program": "our DFT code", "known_error": "In our tests on 61 crystals, our DFT code and VASP agreed within 0.05 eV on a centre and 1 point on a share nine times in ten, but another choice of orbitals often changes a share by 10 to 60% of itself, and typically moves a centre by 0.1 eV, or by 0.3 for an early metal's d and 0.7 for a metal's p."}, "notes": ["Our DFT code projects the states on free atoms' orbitals, made orthogonal by Löwdin's method, and our own script averages over energy, so counts and shares are approximate.", "A shell's centre is the mean energy of the middle 80% of its filled states, over all its element's atoms, and its marks are the means around their 10% and 90% points. Its count includes its share of the bonds, so a formally empty shell has one too.", "Energies are from the Fermi level, and states are counted down to −12 eV, or −17 for La 5d, Sn 5s and Sn 5p. A shell may have gaps between its marks, so its centre is a mean and needn't be a level. Weight in a distant band can pull a mark far out, and the centre too.", "Densities of states are of both spins, and are converged to about 5%, except beside narrow peaks and in dips. Those at the Fermi level are averaged over about 0.1 eV, so beside a steep edge they take in its tail.", "The rest of the states lies in shells that aren't named, such as most elements' outer s, or in no orbital, as between the atoms. Most metals' empty p shells aren't projected on, so their neighbours' counts and shares take in part of that weight.", "The d shell of La is wide enough to take in part of the neighbours' states, so its weight in the filled states and at the Fermi level can be too high.", "The f shell of La is empty in the free atom, so its count is mixed in from other states, and its weight in the filled states and at the Fermi level depends much on the projection.", "These states are calculated without spin–orbit coupling, which would split Pt 5d and Sn 5p."], "structure": {"cell": {"a": 7.695, "c": 4.105}, "sites": [["La", "3f", 0.414, 0, 0], ["Ni", "1a", 0, 0, 0], ["Pt", "2d", "1/3", "2/3", 0.5], ["Sn", "3g", 0.7629, 0, 0.5]], "relaxed_in": "r²SCAN", "starting_structure": "a calculated one from the Open Quantum Materials Database"}, "values": {"filled_shells": {"La 5d": {"electrons_per_atom": 2.2, "centre_eV": -2.87, "lower_mark_eV": -6.3, "upper_mark_eV": -0.6}, "La 4f": {"electrons_per_atom": 0.2, "centre_eV": -2.2, "lower_mark_eV": -4.3, "upper_mark_eV": -0.5}, "Ni 3d": {"electrons_per_atom": 8.9, "centre_eV": -2.01, "lower_mark_eV": -2.9, "upper_mark_eV": -1.1}, "Pt 5d": {"electrons_per_atom": 8.9, "centre_eV": -3.55, "lower_mark_eV": -4.3, "upper_mark_eV": -2.5}, "Sn 5s": {"electrons_per_atom": 1.4, "centre_eV": -7.64, "lower_mark_eV": -9.6, "upper_mark_eV": -3.3}, "Sn 5p": {"electrons_per_atom": 2.7, "centre_eV": -2.87, "lower_mark_eV": -5.6, "upper_mark_eV": -0.8}}, "states_at_the_fermi_level_per_eV_per_atom": 0.32, "mean_states_per_eV_per_atom_in_ranges_from_the_fermi_level": {"−1.5 to 0 eV": 0.55, "−0.3 to 0 eV": 0.24, "0 to 0.3 eV": 0.43, "0 to 1.5 eV": 0.62}, "shares_at_the_fermi_level_percent": {"La 5d": 31, "Sn 5p": 20, "Ni 3d": 16, "Pt 5d": 7, "Sn 5s": 6, "La 4f": 5, "the rest": 14}, "states_at_the_fermi_level_per_eV_per_atom_of_its_element": {"La 5d": 0.3, "La 4f": 0.053, "Ni 3d": 0.46, "Pt 5d": 0.096, "Sn 5s": 0.061, "Sn 5p": 0.2}}, "ground_state": {"method": "r²SCAN", "program": "our DFT code", "energy_above_hull_meV_per_atom": 0, "magnetic_order": "none"}, "notes_on_the_results": {"notes": ["Within 1.5 eV of the Fermi level the density of states, per eV and atom and averaged over about 0.1 eV, is highest (0.90) at +1.45 eV. Within 1.5 eV of the Fermi level it is lowest (0.23) at −0.20 eV."]}, "run_times": {"this_property": ["Our DFT code, r²SCAN single point with density of states (9 atoms, 324 k-points, 1,600-point k-mesh for the density of states): 38 s on 16 vCPUs (AMD EPYC)."]}}